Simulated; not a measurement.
{"formula": "Co3V2O8", "space_group": "Cmc2_1", "property": "electronic permittivity and Born charges", "method": {"name": "HSE06 perturbation theory, with the ions held, on the structure from r²SCAN+U (U = 2.3 eV on Co and 1 eV on V), in its magnetic order", "program": "dft", "known_error": "In our tests of HSE06 on 15 magnetic insulators, beside four in which it gave no value or didn't finish, the electronic permittivity was typically 6% from the measured one, and no crystal's mean error was much over 10%, except in two compounds of Eu, whose values were 20 and 51% too high."}, "notes": ["The indices and the reflectance, at normal incidence, hold well below the gap and above the vibrations, and the polarisability is by Clausius and Mossotti's relation. A single permittivity is a mean over directions, and the single index and the reflectance follow from the mean electronic permittivity. The principal indices are listed lowest first, and the birefringence is their spread.", "Tensors have x along a and y in the plane of a and b, and a Born tensor is that of the atom at its site's listed position, with a row for each direction of the field. An element's sites are numbered in the structure's order.", "The structure's stability wasn't tested in HSE06.", "The remaining notes are on the crystal's structure and ground state.", "The crystal's structure is within 0.1 Å of space group Cmce.", "In our tests on oxides, the gap in r²SCAN with a U missed measured ones by 0.5 eV on average, and was about as often too wide as too narrow.", "r²SCAN+U can choose the wrong magnetic order, or give one to a crystal that really has none.", "With a U, an order of the d orbitals can distort a crystal far more than it really does."], "structure": {"cell": {"a": 6.023, "b": 11.518, "c": 8.294}, "sites": [["Co", "4a", 0, 0.2482, 0], ["Co", "8b", 0.2496, 0.3834, 0.2484], ["V", "4a", 0, 0.1273, 0.3815], ["V", "4a", 0, 0.3725, 0.6189], ["O", "4a", 0, 0.0003, 0.7745], ["O", "4a", 0, 0.2484, 0.247], ["O", "4a", 0, 0.2502, 0.7521], ["O", "4a", 0, 0.4983, 0.7294], ["O", "8b", 0.23, 0.3687, 0.4995], ["O", "8b", 0.2305, 0.1333, 0.5004]], "relaxed_in": "r²SCAN+U (U = 2.3 eV on Co and 1 eV on V)", "starting_structure": "a measured one from the Crystallography Open Database"}, "values": {"electronic_permittivity": 4.72, "refractive_index": 2.17, "principal_refractive_indices": [2.147, 2.183, 2.185], "birefringence": 0.038, "reflectance_below_the_gap": 0.136, "electronic_polarisability_Å3_per_formula_unit": 19.0, "electronic_permittivity_tensor": [[4.61, 0, 0], [0, 4.76, 0], [0, 0, 4.77]], "born_charges_e": [{"site": "Co1", "mean": 2.57, "tensor": [[3.22, 0, 0], [0, 1.94, -0.34], [0, -0.66, 2.54]]}, {"site": "Co2", "mean": 2.51, "tensor": [[2.1, 0.02, -0.63], [0.04, 2.86, -0.05], [0.05, -0.04, 2.56]]}, {"site": "V1", "mean": 4.26, "tensor": [[4.01, 0, 0], [0, 4.4, 0.16], [0, -0.08, 4.37]]}, {"site": "V2", "mean": 4.22, "tensor": [[4.0, 0, 0], [0, 4.33, 0.11], [0, -0.12, 4.31]]}, {"site": "O1", "mean": -2.02, "tensor": [[-1.21, 0, 0], [0, -3.37, 1.24], [0, 1.35, -1.48]]}, {"site": "O2", "mean": -2.2, "tensor": [[-1.22, 0, 0], [0, -2.9, 1.33], [0, 1.58, -2.47]]}, {"site": "O3", "mean": -2.21, "tensor": [[-1.23, 0, 0], [0, -2.97, 1.27], [0, 1.48, -2.42]]}, {"site": "O4", "mean": -1.97, "tensor": [[-1.21, 0, 0], [0, -3.25, -1.25], [0, -1.36, -1.45]]}, {"site": "O5", "mean": -1.92, "tensor": [[-2.65, 0.25, 1.34], [0.31, -0.98, 0.04], [1.24, -0.15, -2.13]]}, {"site": "O6", "mean": -1.91, "tensor": [[-2.63, -0.27, -1.33], [-0.34, -0.98, -0.01], [-1.26, -0.14, -2.13]]}]}, "ground_state": {"method": "r²SCAN+U", "program": "dft", "energy_above_hull_meV_per_atom": 0, "magnetic_order": "ferromagnetic"}, "notes_on_the_results": {"notes": ["The remaining notes are on the crystal's structure and ground state.", "The crystal's relaxation began in space group Cmce with 26 atoms in the primitive cell, and didn't keep that symmetry."]}, "run_times": {"this_property": ["HSE06 single point (26 atoms, 3×3×3 k-mesh, spin-polarised): 11 min on 16 vCPUs (AMD EPYC).", "HSE06 DFPT permittivity and Born charges with their ground state (26 atoms, 3×3×3 k-mesh, spin-polarised): 48 min on 32 vCPUs (AMD EPYC).", "Together these used 28 vCPU-hours."]}}